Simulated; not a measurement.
{"what": "the Al 2p XPS line, atom by atom", "series": ["the Al 2p line in this stack, by the atom's bonds and depth, with typical atoms of the commonest and the most unlike bondings", "the core lines of Si₃N₄ on the polar faces of Al₀.₂₅Ga₀.₇₅N and of stacks of the same bonding, by the channel's share of Al", "the Al 2p line of Al in each bonding at an interface, from that of the Al₀.₂₅Ga₀.₇₅N there, by the stack"], "stack": "Si₃N₄ on the polar faces of Al₀.₂₅Ga₀.₇₅N", "model": "The clean cell has 292 atoms and is 11.5 × 11.5 Å in the plane. It repeats 12 Å of Al₀.₂₅Ga₀.₇₅N and 11 Å of amorphous Si₃N₄, with no vacuum. In the plane the Al₀.₂₅Ga₀.₇₅N has r²SCAN's lattice constant of GaN (a = 3.184 Å). About a quarter of each plane's cations are Al, at random, but its band edges are an ordered alloy's. The film is one small network of about 3.0 g/cm³, which stands in for the glass. 10% of its atoms are H, which its band edges and permittivity leave out. Interface 1 has ten Ga–N and three Al–N bonds to the film. Interface 2 has seven N–Si bonds to the film, with three threefold N atoms left unbonded to it. Both faces' bonding was chosen by counting electrons, to fill every bond and to offset the crystal's polarisation. In r²SCAN the highest filled level, which lies mostly on N in the film, is 0.5 eV over the channel's valence edge. The cell has one twofold N atom, five fourfold N atoms and one fivefold Si atom. The cell has the bonds of a model of Si₃N₄ on the polar faces of GaN. That is one of 48 networks that were annealed by switching bonds under a model of springs, with 21 H atoms on chosen sorts of site. The learned potential PET-MAD relaxed the lowest, and r²SCAN chose among eight for a low energy, a clean gap, a small field in the channel and a usual density. The cell was aged until 47 anneals and pushes with PET-MAD proposed nothing that r²SCAN put 0.01 eV lower. r²SCAN then relaxed its atoms and its period. A real interface has many local structures, and this is only one.", "method": "XPS binding energies by ΔSCF in VASP 6.6.1, with plane waves to 420 eV and PAW potentials, in the screened hybrid HSE06, the meta-GGA r²SCAN and the GGA PBEsol, each self-consistent. A binding energy is the total energy with one core electron taken from one atom, less the ground state's, with the atoms held. The valence electrons relax about the hole. The hole is spherical and has no spin, and the other core electrons are frozen, so there are no multiplets, spin–orbit splittings, satellites or widths. The structures were relaxed beforehand in our DFT code's HSE06. The runs have the one k-point (¼, ¼, ¼). The electron leaves the cell, and the hole's periodic images are removed by this study's own solution of Komsa and Pasquarello's model, with the layers' calculated optical permittivities. That leaves a lone hole at its nearest interface, with the thick layer on each side going on for ever, and with any layer of under 8.5 Å between them as it is. No layer has free carriers. The PAW files are Al_GW, Ga_d, H, N and Si_GW. VASP's warning from BRMIX comes once, as a charged cell's run starts from neutral atoms' densities, and is harmless there. Where mixing didn't settle, a run went on by direct minimisation, and any error from FEXCP is that first try's.", "known_errors": "Against measurements, this study's HSE06 values (r²SCAN's at metals) were off on average by 0.32 eV (28.4%) in 55 shifts of atoms at interfaces or defects (with the right sign in 50 of the 51 of 0.3 eV or more), 0.33 eV (12.1%) in 16 shifts between layers (with the right sign in 16 of the 16 of 0.3 eV or more) and 0.42 eV (42% of a typical shift of 1 eV) in 38 lines counted from another element's or from a metal's Fermi level. Our marks are 25% with nine right signs in ten for each of the first two groups, and 0.5 eV for the third. By those, the first misses. Without GeO₂'s values, whose miss led us to change Ge's PAW file, the first group was 0.29 eV (26.6%) off, and the first misses. 49 more measured values have no calculated one. A measured peak's assignment to a bonding is itself often inferred, and some were measured on another shell, as Ga's and Ge's 3d. As a test of the frozen core, HSE06's shifts between gas molecules were set against all-electron ΔSCF in PySCF: Al 2p was, on average over 2 shifts, 0.15 eV (12%) off. In r²SCAN, a cell of twice the area moved six shifts in three clean stacks by up to 0.04 eV (4% of a shift of 1 eV), and a 4 × 4 mesh of k-points by up to 0.01. A shift between two layers includes this model's interface dipole. Its error can only be judged from the band offsets, which have the functional's own error too. In our DFT code's HSE06 its barrier for holes from Al₀.₂₅Ga₀.₇₅N into amorphous Si₃N₄, at its (0001) face, is 0.83 eV (19% of the latter layer's calculated gap) under one laboratory's measurement.", "conventions": "A shift is positive where the binding energy is higher, and counts from a layer's mean line in the clean stack: Al 2p from that of the Al₀.₂₅Ga₀.₇₅N. A mean line is that of the layer's regular inner atoms, with their mean initial state and the mean screening of up to three of them. A shift's initial-state part is that of the core's Kohn–Sham level in the ground state, and its final-state part is the rest, which comes from how the hole is screened. Each binding energy is calculated as a difference from the same line in a gas, and put on an absolute scale by the measured Al 2p at 79.33 eV in Al(C₅H₇O₂)₃ (as given in Schaaf, Lawrence Berkeley Laboratory preprint LBL-4176, 1975, on an old scale that is probably about 0.2 eV low). A shift uses no measured value. The valence edge of Al₀.₂₅Ga₀.₇₅N is its bulk's, at the layer's middle in the clean stack, in each functional's own bands, and a crystal's includes spin–orbit coupling. Its distance from this cell's last filled level is our DFT code's, with r²SCAN's for PBEsol. A measurement from the Fermi level is higher by that level's height over the edge. An IAO charge is an atom's charge in our DFT code's intrinsic atomic orbitals, in HSE06, without the hole. Atoms keep their numbers in the clean stack. A depth counts from the plane that divides two layers, which an interface's own atoms can lie on either side of. Interface 1 is the metal face, (0001), of Al₀.₂₅Ga₀.₇₅N under Si₃N₄. Interface 2 is the N face, (000-1), of Al₀.₂₅Ga₀.₇₅N under Si₃N₄.", "mean_lines": [{"line": "Al 2p", "layer": "Al₀.₂₅Ga₀.₇₅N", "inner_atoms": 12, "of_which_a_hole_counts_in_the_mean": 1, "shift_eV": "the zero", "Al 2p binding energy from the valence edge of Al₀.₂₅Ga₀.₇₅N, eV": {"HSE06": 71.43, "r²SCAN": 71.99, "PBEsol": 72.27}, "standard_deviation_of_their_initial_state_shifts_in_PBEsol_eV": 0.06, "slope_of_the_layer's_initial_state_shifts_along_z_in_PBEsol_eV_per_nm": -0.14, "part of the line that is screening by the other layers, in the continuum model, eV": 0.01}], "atoms_with_a_hole": [{"atom": "Al84", "place": "5.8 Å into the Al₀.₂₅Ga₀.₇₅N from interface 1", "bonds_angstrom": {"N99": 1.891, "N71": 1.899, "N72": 1.905, "N66": 1.91}, "iao_charge": 1.08, "Al 2p shift, eV": {"HSE06": -0.01, "r²SCAN": -0.01, "PBEsol": -0.01}, "parts_of_PBEsol's_shift_eV": {"initial_state": -0.01, "final_state": 0.0}}, {"atom": "Al145", "place": "0.8 Å into the Al₀.₂₅Ga₀.₇₅N from interface 1", "bonds_angstrom": {"N266": 1.85, "N130": 1.888, "N129": 1.888, "N127": 1.918}, "iao_charge": 1.08, "Al 2p shift, eV": {"HSE06": -0.09, "r²SCAN": -0.09, "PBEsol": -0.08}, "parts_of_PBEsol's_shift_eV": {"initial_state": -0.12, "final_state": 0.04}}, {"atom": "Al136", "place": "0.7 Å into the Al₀.₂₅Ga₀.₇₅N from interface 1", "bonds_angstrom": {"H159": 1.596, "N129": 1.907, "N121": 1.915, "N122": 1.92}, "iao_charge": 0.92, "Al 2p shift, eV": {"HSE06": -0.28, "r²SCAN": -0.29, "PBEsol": -0.26}, "parts_of_PBEsol's_shift_eV": {"initial_state": -0.23, "final_state": -0.03}}], "agreement_of_the_functionals_on_those_shifts": {"margin": 0.1, "all methods": {"on_each_atom's_sign": {"agree": 1, "disagree": 0, "too_close_to_tell": 2}, "on_each_pair's_order": {"agree": 2, "disagree": 0, "too_close_to_tell": 1}}, "r²SCAN against HSE06": {"on_each_atom's_sign": {"agree": 1, "disagree": 0, "too_close_to_tell": 2}, "on_each_pair's_order": {"agree": 2, "disagree": 0, "too_close_to_tell": 1}, "mean_difference": -0.00333, "mean_absolute_difference_as_percent_of_the_mean_size": 2.6, "mean_absolute_difference_in_changes_between_atoms_as_percent_of_their_mean_size": 3.7}, "PBEsol against HSE06": {"on_each_atom's_sign": {"agree": 1, "disagree": 0, "too_close_to_tell": 2}, "on_each_pair's_order": {"agree": 2, "disagree": 0, "too_close_to_tell": 1}, "mean_difference": 0.01, "mean_absolute_difference_as_percent_of_the_mean_size": 7.9, "mean_absolute_difference_in_changes_between_atoms_as_percent_of_their_mean_size": 7.4}}, "PBEsol's initial-state shifts of all the Al atoms, with no hole": [{"layer": "Al₀.₂₅Ga₀.₇₅N", "bonded_to": "three N and one H", "atoms": 1, "mean_eV": -0.23}, {"layer": "Al₀.₂₅Ga₀.₇₅N", "bonded_to": "four N", "atoms": 19, "mean_eV": 0.02, "range_eV": [-0.28, 0.57]}], "median minutes for one hole on 32 CPUs, with each functional starting from the last one's orbitals": {"PBEsol": 4.8, "r²SCAN": 5.7, "HSE06": 48.3}, "run_times": ["single points of the ground state in VASP, in PBEsol, then r²SCAN, then HSE06 (292 atoms): 3,664 s on 32 vCPUs (AMD EPYC).", "single points with a core hole in VASP, in PBEsol, then r²SCAN, then HSE06, 3 runs (292 atoms): 3,262 to 3,856 s each on 32 vCPUs (AMD EPYC)."]}